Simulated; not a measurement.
{"formula": "MnPt4CuGa2", "space_group": "P4/mmm", "property": "magnetic ground state among collinear orders", "method": {"name": "r²SCAN", "program": "dft", "known_error": "On metals of V to Ni other than oxides and halides in our tests, it told rightly whether a magnet has a net moment or is an antiferromagnet in 82 of 96, made strong magnets' net moments 14% too large on average, and gave moments to 13 of 22 that have no magnetic order. Its competing phases and elements may have used any of our builds. Put on one zero, their energies agreed within 0.13 meV per atom in nine of ten, but about one magnetic run in fifty ended in another state."}, "notes": ["The moments are spins alone, and a site's is that within a sphere whose radius is about 0.4 of its atom's shortest bond.", "The values with spin–orbit coupling rest on a further run, with no atom moved and the spins started along c. All the others leave it out.", "Plain r²SCAN's moments in the antiferromagnetic metals that we tested were about right where the measured ones are large, but 1 to 2 μB too high where those are about 2 μB or less. Plain r²SCAN also gives moments, small or large, to many metals that have no magnetic order."], "caution": "Some of these results are doubtful; see the notes after them.", "structure": {"cell": {"a": 4.509, "c": 5.653}, "sites": [["Mn", "1a", 0, 0, 0], ["Pt", "4i", 0, 0.5, 0.2513], ["Cu", "1d", 0.5, 0.5, 0.5], ["Ga", "1b", 0, 0, 0.5], ["Ga", "1c", 0.5, 0.5, 0]], "relaxed_in": "r²SCAN", "starting_structure": "a calculated one from the Open Quantum Materials Database"}, "values": {"magnetic_order": "antiferromagnetic", "kind_of_order_is_decided_in_this_method": true, "net_moment_μB_per_formula_unit": 0.0, "site_moments_μB": {"Mn": [3.97, -3.97]}, "with_spin_orbit": {"sizes_of_spin_moments_μB": {"Mn": 3.94}}, "without_it_on_the_same_k_points": {"sizes_of_spin_moments_μB": {"Mn": 3.96}}, "list_of_orders": [{"order": "the ground state's order (spins opposed in all of the Mn–Mn pairs at 4.50 Å and all at 5.68 Å)", "energy_meV_per_magnetic_atom": -41}, {"order": "spins opposed in all of the Mn–Mn pairs at 4.50 Å and half at 5.68 Å", "energy_meV_per_magnetic_atom": -40}, {"order": "spins opposed in all of the Mn–Mn pairs at 4.50 Å and none at 5.68 Å", "energy_meV_per_magnetic_atom": -25}, {"order": "spins opposed in half of the Mn–Mn pairs at 4.50 Å and all at 5.68 Å", "energy_meV_per_magnetic_atom": -25}, {"order": "parallel spins", "energy_meV_per_magnetic_atom": 0}]}, "ground_state": {"method": "r²SCAN", "program": "dft", "energy_above_hull_meV_per_atom": 53}, "notes_on_the_results": {"notes": ["By their coarse meshes of k-points, the list's energies can be several meV off.", "In a separate calculation of its elastic constants at 0 K, a strain lowered the structure's energy, so it came out mechanically unstable. These values are for it undistorted.", "Spins are opposed in all of the Mn–Mn pairs at 4.51 Å and in all at 5.65 Å. The spins form alternating (111) layers, 2.8 Å apart.", "This is the lowest state found from seven collinear starts. The list's distances and energies, per Mn, are from rougher runs with fewer k-points, on the structure relaxed from parallel spins. With the two compared states relaxed and with the full k-points, this state lies 51 meV per Mn below parallel spins. The list leaves out further states, from +20 up."]}}